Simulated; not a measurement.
{"formula": "Rb4Sc3USe8", "space_group": "R-3m", "property": "plasma frequency and Fermi velocity", "method": {"name": "r²SCAN+rVV10", "program": "The DFT code and BoltzTraP2 26.3.1", "known_error": "In our tests on 28 metals, its plasma frequencies missed the measured ones by 13% in the median and were mostly too high, most of all in the magnets Fe and FeSn, at 1.7 and 2.6 times the measured."}, "notes": ["BoltzTraP2 interpolated the bands from 1064 irreducible k-points. The sums over the Fermi surface are at 300 K, without spin–orbit coupling. The plasma frequency is Drude's, unscreened. All electrons are taken to have one mean free path λ, which isn't calculated. Correlations that make electrons heavier are left out.", "In reality an actinide's 5f bands are much changed by spin–orbit coupling and by correlation, which are left out, so these figures are only a rough guide wherever those bands reach the Fermi level.", "These are the figures of the magnetic order that is given, and can change much with that order.", "The remaining notes are on the crystal's structure and ground state.", "A partly filled 5f shell has several states in r²SCAN, and a calculation can end in one that is up to 0.1 eV per atom above the lowest, with another gap and another ranking of the magnetic orders.", "The ground state's moments on uranium are the spins alone, without the orbital moments that spin–orbit coupling brings. The real moments on uranium, and their order, may be quite different, or they may vanish.", "r²SCAN puts the filled 5f levels of uranium too high and the empty ones too low, which can close a gap, and then makes its magnetic order unreliable.", "r²SCAN+rVV10 can give a metal moments that are too large, or that the real one lacks, and can choose the wrong order."], "caution": "Some of these results are doubtful; see the notes after them.", "structure": {"cell": {"a": 8.152, "c": 23.631}, "sites": [["Rb", "3a", 0, 0, 0], ["Rb", "9e", 0.5, 0, 0], ["Sc", "9d", 0.5, 0, 0.5], ["U", "3b", 0, 0, 0.5], ["Se", "6c", 0, 0, 0.2289], ["Se", "18h", 0.1591, 0.8409, 0.1024]], "relaxed_in": "r²SCAN+rVV10", "starting_structure": "a calculated one from the Alexandria database"}, "values": {"plasma_frequency_eV": 0.35, "rms_fermi_velocity_1e5_m_per_s": 1.53, "resistivity_times_mean_free_path_1e-16_ohm_m2": 662, "lowest_plasma_frequency_eV": 0.21, "highest_plasma_frequency_eV": 0.4, "resistivity_times_mean_free_path_along_best_axis_1e-16_ohm_m2": 506, "resistivity_times_mean_free_path_along_worst_axis_1e-16_ohm_m2": null, "spin_polarisation_of_current_percent": 98}, "ground_state": {"method": "r²SCAN+rVV10", "program": "dft", "energy_above_hull_meV_per_atom": 17, "magnetic_order": "ferromagnetic", "kind_of_order_is_decided_in_this_method": false}, "notes_on_the_results": {"notes": ["The plasma frequency is 0.40 eV in the ab plane and 0.21 along c, with a root mean square of 0.35.", "The resistivity times λ is 506 × 10⁻¹⁶ Ω m² in the ab plane and 1700 along c, with a harmonic mean of 662. A product of over 999 isn't given as a value, since it is only rough, and the k-mesh's noise can make it far too low.", "The mean plasma frequency is 0.35 eV for the majority spin and 0.03 eV for the minority spin, which add in squares. In these sums the two spins have 0.06 and 0.00 states per eV and atom. With one relaxation time, the current's spin polarisation is 98%, in favour of the majority spin.", "In this method it has few carriers, whose number rests on a slight overlap of the bands, so these figures are only rough.", "The remaining notes are on the crystal's structure and ground state.", "The magnetic order is undecided, since the lowest states are too close to rank with confidence.", "The ground state's bands, in r²SCAN+rVV10, touch or overlap only slightly, and that functional can close a real gap.", "Spin–orbit coupling takes the ground state's density of states at the Fermi level from 0.07 to 0.21 per eV per atom."]}, "run_times": {"this_property": ["r²SCAN+rVV10 single point with band energies, 10 runs (16 atoms, 8×8×8 k-mesh, spin-polarised): from 54 s (bands at 28 k-points) to 11 min (bands at 366 k-points) on 16 vCPUs, summing to 49 min.", "BoltzTraP2, band interpolation and Boltzmann transport, 5 runs (16 atoms, 8 bands): from 2 s (28 irreducible k-points) to 8 s (1,064 irreducible k-points) on 4 vCPUs (Intel Xeon), summing to 18 s.", "Together these used 13 vCPU-hours."]}}